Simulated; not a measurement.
{"formula": "ErPt4In", "space_group": "F-43m", "property": "phonon-limited electrical resistivity", "method": {"name": "An attempt at harmonic phonons and their coupling to the electrons by linear response in r²SCAN, without spin–orbit coupling", "program": "our DFT code", "known_error": "In our tests, several metals that have been made had an imaginary phonon in PBEsol, and of the 48 that didn't, three had one in r²SCAN."}, "notes": ["The remaining notes are on the crystal's structure and ground state.", "Er is calculated as trivalent, with its 4f electrons held in the core, so their moment and levels are left out. Its PAW file is pslibrary's, regenerated with an added f projector that was set by agreement with VASP.", "The ground state's values with spin–orbit coupling are our DFT code's without it, plus the changes that VASP finds in r²SCAN, since our DFT code can't add it with our PAW files that hold 4f electrons in the core."], "structure": {"cell": {"a": 7.562}, "sites": [["Er", "4a", 0, 0, 0], ["Pt", "16e", 0.6247, 0.6247, 0.6247], ["In", "4c", 0.25, 0.25, 0.25]], "relaxed_in": "r²SCAN", "starting_structure": "a calculated one from the Materials Project"}, "values": {"resistivity_300K_microohm_cm": null}, "ground_state": {"method": "r²SCAN", "program": "our DFT code", "energy_above_hull_meV_per_atom": 102, "magnetic_order_without_4f_moments": "none"}, "notes_on_the_results": {"notes": ["No value is given. In r²SCAN it has an imaginary harmonic phonon, of 6.3i meV at Γ. The crystal may distort, or be held by its atoms' own motion, or the functional may be wrong. Over the three modes of that frequency, Pt has 100% of the atoms' mean square displacement. Of the mean square motion between Pt and its nearest neighbours (Pt), nearly all is across the bonds. Spin–orbit coupling is left out, which may matter with Pt."]}, "run_times": {"this_property": ["Our DFT code, r²SCAN single point, 2 runs (6 atoms): 9 s (9×9×9 k-mesh) and 10 s (5×5×5 k-mesh) on 4 vCPUs (Intel Xeon).", "Our DFT code, r²SCAN relaxation (6 atoms, 7×7×7 k-mesh, 3 steps): 10 s on 4 vCPUs (Intel Xeon).", "Our DFT code, r²SCAN DFPT electron–phonon coupling with its ground state, Boltzmann resistivity and Eliashberg equations, stopped early after an imaginary phonon (6 atoms, 432 k-points, 16-point q-mesh): 2.9 min on 16 vCPUs (Intel Xeon).", "Together these used 48 vCPU-minutes."]}}